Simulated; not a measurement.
{"formula": "Nb2V3Mn", "space_group": "P6_3/mmc", "property": "plasma frequency and Fermi velocity", "method": {"name": "r²SCAN", "program": "The DFT code and BoltzTraP2 26.3.1", "known_error": "In our tests on 28 metals, its plasma frequencies missed the measured ones by 13% in the median and were mostly too high, most of all in the magnets Fe and FeSn, at 1.7 and 2.6 times the measured."}, "notes": ["BoltzTraP2 interpolated the bands from 1827 irreducible k-points. The sums over the Fermi surface are at 300 K, without spin–orbit coupling, averaged over magnetic domains. The plasma frequency is Drude's, unscreened. All electrons are taken to have one mean free path λ, which isn't calculated. Correlations that make electrons heavier are left out.", "These are the figures of the magnetic order that is given, and can change much with that order.", "The remaining notes are on the crystal's structure and ground state.", "r²SCAN can give a metal moments that are too large, or that the real one lacks, and can choose the wrong order."], "caution": "The crystal's structure or ground state is in some doubt; see the notes after the results.", "structure": {"cell": {"a": 5.077, "c": 7.909}, "sites": [["Nb", "4f", "1/3", "2/3", 0.0591], ["V", "6h", 0.833, 0.666, 0.25], ["Mn", "2a", 0, 0, 0]], "relaxed_in": "r²SCAN", "starting_structure": "a calculated one from the Open Quantum Materials Database"}, "values": {"plasma_frequency_eV": 2.72, "rms_fermi_velocity_1e5_m_per_s": 2.91, "resistivity_times_mean_free_path_1e-16_ohm_m2": 20.4, "lowest_plasma_frequency_eV": 2.59, "highest_plasma_frequency_eV": 2.96, "resistivity_times_mean_free_path_along_best_axis_1e-16_ohm_m2": 18.3, "resistivity_times_mean_free_path_along_worst_axis_1e-16_ohm_m2": 21.5}, "ground_state": {"method": "r²SCAN", "program": "dft", "energy_above_hull_meV_per_atom": 16, "magnetic_order": "antiferromagnetic"}, "notes_on_the_results": {"notes": ["The plasma frequency is 2.59 eV in the ab plane and 2.96 along c, with a root mean square of 2.72. On their own k-mesh, these sums have 0.49 states per eV and atom at the Fermi level.", "The resistivity times λ is 21.5 × 10⁻¹⁶ Ω m² in the ab plane and 18.3 along c, with a harmonic mean of 20.4.", "The remaining notes are on the crystal's structure and ground state.", "Another structure of this formula, one built by analogy with a form of Ta₂V₃Mn, in space group R-3m, lies 16 meV per atom below the crystal.", "In its magnetic order, a distortion strains the crystal by up to 0.2%, which is averaged out in the structure that is given."]}, "run_times": {"this_property": ["r²SCAN single point with band energies, 20 runs (24 atoms, 240 k-points, spin-polarised): from 46 s (bands at 52 k-points) to 1.9 min (bands at 234 k-points) on 16 vCPUs (AMD EPYC), summing to 32 min.", "BoltzTraP2, band interpolation and Boltzmann transport, 5 runs (24 atoms, 28 bands): from 4 s (275 irreducible k-points) to 40 s (1,827 irreducible k-points) on 4 vCPUs (AMD EPYC), summing to 61 s.", "Together these used 8.6 vCPU-hours."]}}